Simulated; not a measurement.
{"step": "HCN* → CH* + N*", "face": "NiSi(111)", "about": "Part of a network of reactions for the thermal atomic layer deposition of NiSi on itself. The slab was cut from the crystal at rev-vdW-DF2's lattice (a = 5.156, b = 3.364, c = 5.600 Å), and is 8.2 Å thick, with its lowest 57% of atoms held and Ni and Si outermost. In rev-vdW-DF2 it had the lowest surface energy, by only 1 to 3%, of 39 endings of 9 low-index faces that aren't polar, each in its smallest cell, at chemical potentials midway between those of the film's equilibria with its two neighbouring solids. In rev-vdW-DF2's tests of this slab with Cl, CO and an adatom, a finer k-mesh than the energies' moved an energy of adsorption by up to 0.01 eV (0.8%), a wider cell (where the site was the same) by 0.009 eV (0.7%), and more held layers by 0.03 eV (2.3%), where the percentages are of those energies' mean size.", "method": "Plane-wave PAW DFT in our DFT code. rev-vdW-DF2 made the structures and vibrations, from starts that learned potentials proposed, and r²SCAN+rVV10, optB88-vdW and RPBE are single points on those structures. optB88-vdW is close kin to rev-vdW-DF2, so their agreement shows little, and RPBE has no dispersion, so it binds large fragments too weakly. A star marks what is adsorbed. Each fragment is alone in its cell on a clean face, where a film that grows is crowded and rough. Energies are electronic, with no zero-point energy unless they say so. The slab is Ni42Si48, with its lowest 51 atoms held, in a cell of 1.16 nm² by 22.5 Å, with a dipole correction. Its k-mesh is 2×2 shifted for structures and 3×3 shifted for energies, which are extrapolated from a Gaussian smearing of 0.2 eV. Each energy had a search for lower electronic states. rev-vdW-DF2's also tested for a magnet, and the other methods have spin only where it found one. Wavenumbers are with the slab held still, so by the reduced mass the stretch of a bond to one of its atoms is too low, by up to about half where that atom is much the lighter. Reactants and products are each at their lowest found, and apart, from runs that aren't among those timed here. Free molecules and solids were relaxed in rev-vdW-DF2 too, in cells and meshes of their own, and each method has one cutoff for them and the slab. Atoms count as bonded within 1.22 times the sum of their covalent radii plus 0.1 Å, and hollows of different stacking aren't told apart.", "search": "The learned potential PET-MAD began 18 scans and 40 guesses with the bonds half made, and refined the lowest, which it also tried at 24 other places. Another learned potential climbed from 32 copies of the lowest tops. DFT tried 2 of the lowest paths, and a lower one may exist. Moves between sites and conformers are taken to be faster than the step. One calculator jumped between all these structures, which is the likely cause of any warning on its trajectory's energy.", "known_errors": ["Against 15 barriers of small molecules on Ru, Rh, Ir and NiAl, derived from measurements (three are those of functionals that match molecular beams, one of them RPBE), the mean absolute error was 0.41 eV (46% of the mean size) in rev-vdW-DF2, 0.50 (55%) in r²SCAN+rVV10, 0.35 (39%) in optB88-vdW and 0.16 (18%) in RPBE. On average rev-vdW-DF2 put the 7 from the gas 0.56 eV (77%) too low, the 5 splittings on the surface 0.29 eV (31%) too low and the 3 recombinations 0.28 eV (22%) too high. In rev-vdW-DF2, 29 differences between them of over 0.2 eV (0.87 on average) were 58% off, and 86% had the right sign. So rev-vdW-DF2 missed our pass mark (0.2 eV and 25%, with differences under 50% off and 85% right in sign). RPBE met it. Trends between faces are barely tested. No measured case had a halogen, a precursor or a large ligand, or was on Mo or a silicide.", "A random 162 steps were searched again on PET-MAD alone, about three times as hard and from another seed. In rev-vdW-DF2 its top was over 0.1 eV lower (about 14% of a typical barrier) in 24, and that much higher in 11. Only 10 of the lower ones were converged saddles that lead to the products, and those were at most 0.5 eV lower.", "As a test of the program alone, VASP made r²SCAN+rVV10 single points on the same structures for 1099 steps of smaller fragments without spin. Its barriers differed from our DFT code's by a mean 0.004 eV (0.6% of their mean size), and by at most 0.03."], "outcome": "The top is a saddle that was converged on DFT's forces, with a negative curvature along its mode. DFT relaxations from its two sides gave the structures before and after it. Those could stop at 0.05 eV/Å, so either may be a shelf and no true minimum.", "top_above_the_reactants_eV": {"rev-vdW-DF2": 1.45, "r²SCAN+rVV10": 1.44, "optB88-vdW": 1.39, "RPBE": 1.42, "range": "0.06 eV, 4% of their mean size (0.06 eV without RPBE)"}, "top_above_the_free_molecule_eV": {"rev-vdW-DF2": -0.69, "r²SCAN+rVV10": -0.97, "optB88-vdW": -0.67, "RPBE": 0.09, "range": "1.06 eV, 175% of their mean size (0.30 eV without RPBE)", "signs": "differ, but only by RPBE's"}, "reaction_energy_eV": {"rev-vdW-DF2": 0.0, "r²SCAN+rVV10": -0.08, "optB88-vdW": -0.05, "RPBE": -0.05, "range": "0.08 eV, of values near zero (0.08 eV without RPBE)", "signs": "too near zero to tell"}, "rates": {"about": "By transition-state theory, at kT/h over the highest in free energy of the top and the two sides, with no tunnelling, diffusion or count of equivalent paths. Where two fragments meet, a constant is per site, and is to be multiplied by both coverages. The adsorbate's atoms vibrate harmonically on a rigid slab, with imaginary modes and those under 50 cm⁻¹ raised to that, which understates the entropy of what is loosely bound.", "°C": [200, 300, 400], "forward": {"rev-vdW-DF2_zero_point_change_to_the_top_eV": -0.07, "rev-vdW-DF2_prefactor_over_the_top_at_300_°C_per_s": "1.2e+13", "log10_rate_constant_per_s": {"rev-vdW-DF2": [-1.7, 1.0, 2.8], "r²SCAN+rVV10": [-1.6, 1.0, 2.9], "optB88-vdW": [-1.1, 1.4, 3.2], "RPBE": [-1.4, 1.2, 3.0], "range": [0.6, 0.4, 0.4], "range_without_RPBE": [0.6, 0.4, 0.4]}}, "backward": {"rev-vdW-DF2_zero_point_change_to_the_top_eV": -0.02, "rev-vdW-DF2_prefactor_over_the_top_at_300_°C_per_s": "8.9e+12", "log10_rate_constant_per_s": {"rev-vdW-DF2": [-2.3, 0.4, 2.3], "r²SCAN+rVV10": [-3.0, -0.2, 1.8], "optB88-vdW": [-2.2, 0.5, 2.3], "RPBE": [-2.6, 0.2, 2.1], "range": [0.8, 0.7, 0.5], "range_without_RPBE": [0.8, 0.7, 0.5]}}, "from_the_gas": {"about": "Of an ideal gas that is trapped at every collision, and then either leaves or takes this step, on 15 sites a nm².", "collisions_per_site_and_s_at_10_Pa": [16000.0, 14000.0, 13000.0], "log10_chance_per_collision": {"rev-vdW-DF2": [0.0, 0.0, -0.1], "r²SCAN+rVV10": [0.0, 0.0, 0.0], "optB88-vdW": [0.0, 0.0, -0.1], "RPBE": [-5.3, -5.1, -4.9], "range": [5.3, 5.1, 4.9], "range_without_RPBE": [0.0, 0.0, 0.1]}}}, "in_rev-vdW-DF2": {"apart": {"HCN*": "C to 1 Ni and 1 Si; N to 2 Si", "CH*": "C to 1 Ni and 3 Si", "N*": "N to 3 Si"}, "along_the_path": {"before": {"eV_against_the_top_on_the_structures_mesh": -1.44, "parting_C1–N3_Å": 1.43, "bonded": "C to 1 Ni and 1 Si; N to 2 Si"}, "top": {"eV_against_the_top_on_the_structures_mesh": 0.0, "parting_C1–N3_Å": 2.26, "bonded": "C to 1 Ni and 2 Si; N to 2 Si"}, "after": {"eV_against_the_top_on_the_structures_mesh": -0.46, "parting_C1–N3_Å": 3.18, "bonded": "C to 1 Ni and 2 Si; N to 2 Si"}}, "at_the_top": {"bonds_to_the_slab_Å": {"C1–Si(s)": [1.85, 2.21], "C1–Ni(s)": [1.94], "N3–Si(s)": [1.72, 1.73]}, "own_bonds_Å": {"C1–H2": 1.09}, "bader_charge_e": -2.79, "bader_charges_e": {"C1": -1.05, "H2": 0.1, "N3": -1.85}, "work_function_eV": {"clean": 4.92, "with_it": 4.93}, "d_band_centre_of_the_bonded_atoms_when_clean_eV": -1.9, "largest_move_of_a_slab_atom_Å": 0.55, "wavenumbers_cm-1": "414i 226 448 551 607 711 786 832 3066", "structure_Å": "C1 0.00 0.00 0.62; H2 0.01 0.00 1.71; N3 2.11 0.80 0.77; Si(s) 0.39 -1.47 -0.43; Ni(s) -0.67 1.45 -0.48; Si(s) -2.09 -0.30 -0.02; Si(s) 1.51 2.07 -0.22; Si(s) 3.25 -0.04 -0.20"}}, "notes": ["No barrier was sought between the gas and its adsorbed state."], "run_times": ["a search for a fragment's poses with the learned potential PET-MAD (93 atoms): 252 s on 16 vCPUs (AMD EPYC).", "a search for a step's saddles with the learned potential PET-MAD (93 atoms): 448 s on 16 vCPUs (AMD EPYC).", "rev-vdW-DF2 search for a saddle and its ends in our DFT code, with the learned potential PET-MAD choosing the steps (93 atoms): 632 s on 16 vCPUs (AMD EPYC).", "rev-vdW-DF2 relaxation of a slab in our DFT code (90 atoms): 40 s on 16 vCPUs (AMD EPYC).", "rev-vdW-DF2 single point on a slab in our DFT code, with a search for lower electronic states, 3 runs (90 to 93 atoms): 17 to 362 s each on 16 vCPUs (AMD EPYC).", "r²SCAN+rVV10 single point on a slab in our DFT code, with a search for lower electronic states, 2 runs (90 to 93 atoms): 106 to 222 s each on 16 vCPUs (AMD EPYC).", "optB88-vdW single point on a slab in our DFT code, with a search for lower electronic states, 2 runs (90 to 93 atoms): 37 to 70 s each on 16 vCPUs (AMD EPYC).", "RPBE single point on a slab in our DFT code, with a search for lower electronic states, 2 runs (90 to 93 atoms): 27 to 59 s each on 16 vCPUs (AMD EPYC).", "searches for saddles and their ends with a learned potential, and not DFT (93 atoms): 26 s on one shared H100.", "rev-vdW-DF2 force constants of an adsorbate by finite differences in our DFT code (93 atoms): 291 s on 16 vCPUs (AMD EPYC)."]}